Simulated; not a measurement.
{"formula": "KAuSn3", "space_group": "I4mm", "property": "orbital make-up of the electronic states", "method": {"name": "r²SCAN, with Löwdin's projections of the states", "program": "our DFT code", "known_error": "In our tests on 61 crystals, our DFT code and VASP agreed within 0.05 eV on a centre and 1 point on a share nine times in ten, but another choice of orbitals often changes a share by 10 to 60% of itself, and typically moves a centre by 0.1 eV, or by 0.3 for an early metal's d and 0.7 for a metal's p."}, "notes": ["Our DFT code projects the states on free atoms' orbitals, made orthogonal by Löwdin's method, and our own script averages over energy, so counts and shares are approximate.", "A shell's centre is the mean energy of the middle 80% of its filled states, over all its element's atoms, and its marks are the means around their 10% and 90% points. Its count includes its share of the bonds, so a formally empty shell has one too.", "Energies are from the Fermi level, and states are counted down to −12 eV, or −17 for K 3p, Sn 5s and Sn 5p. A shell may have gaps between its marks, so its centre is a mean and needn't be a level. Weight in a distant band can pull a mark far out, and the centre too.", "Densities of states are of both spins, and are converged to about 5%, except beside narrow peaks and in dips. Those at the Fermi level are averaged over about 0.1 eV, so beside a steep edge they take in its tail.", "The empty d shell of K isn't projected on, though those of Ca, Sr and Ba are. So the other atoms' figures take in part of that weight, and can read up to about a fifth higher than they would beside one of those three.", "The rest of the states lies in shells that aren't named, such as most elements' outer s, or in no orbital, as between the atoms. Most metals' empty p shells aren't projected on, so their neighbours' counts and shares take in part of that weight.", "These states are calculated without spin–orbit coupling, which would split Au 5d and Sn 5p."], "structure": {"cell": {"a": 4.935, "c": 11.639}, "sites": [["K", "2a", 0, 0, 0], ["Au", "2a", 0, 0, 0.3692], ["Sn", "2a", 0, 0, 0.6027], ["Sn", "4b", 0, 0.5, 0.2561]], "relaxed_in": "r²SCAN", "starting_structure": "a calculated one from the Alexandria database"}, "values": {"filled_shells": {"K 3p": {"electrons_per_atom": 6.0, "centre_eV": -14.95, "lower_mark_eV": -15.0, "upper_mark_eV": -14.9}, "Au 5d": {"electrons_per_atom": 9.6, "centre_eV": -4.96, "lower_mark_eV": -6.0, "upper_mark_eV": -3.7}, "Sn 5s": {"electrons_per_atom": 1.6, "centre_eV": -7.07, "lower_mark_eV": -9.9, "upper_mark_eV": -2.2}, "Sn 5p": {"electrons_per_atom": 2.7, "centre_eV": -2.94, "lower_mark_eV": -7.4, "upper_mark_eV": -0.6}}, "states_at_the_fermi_level_per_eV_per_atom": 0.4, "mean_states_per_eV_per_atom_in_ranges_from_the_fermi_level": {"−1.5 to 0 eV": 0.42, "−0.3 to 0 eV": 0.33, "0 to 0.3 eV": 0.37, "0 to 1.5 eV": 0.31}, "shares_at_the_fermi_level_percent": {"Sn 5p": 79, "Sn 5s": 8, "Au 5d": 5, "the rest": 8}, "states_at_the_fermi_level_per_eV_per_atom_of_its_element": {"Au 5d": 0.1, "Sn 5s": 0.055, "Sn 5p": 0.52}}, "ground_state": {"method": "r²SCAN", "program": "our DFT code", "energy_above_hull_meV_per_atom": 0, "magnetic_order": "none"}, "notes_on_the_results": {"notes": ["Within 1.5 eV of the Fermi level the density of states, per eV and atom and averaged over about 0.1 eV, is highest (0.57) at the upper end of that range. Within 1.5 eV of the Fermi level it is lowest (0.22) at +0.60 eV."]}, "run_times": {"this_property": ["Our DFT code, r²SCAN single point with density of states (5 atoms, 8×8×8 k-mesh, 15×15×15 k-mesh for the density of states): 69 s on 4 vCPUs (Intel Xeon)."]}}